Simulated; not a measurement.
{"formula": "Rb2HgUCl6", "space_group": "P2_1/m", "property": "Bader charges", "method": {"name": "r²SCAN+rVV10, with Bader's analysis of the density", "program": "our DFT code", "known_error": "In our tests on over 100 crystals, our DFT code's and VASP's mean charges of an element differed by 0.01 e in the median, and by about 0.3 e at most, in perchlorates, where our DFT code's match a calculation with all the electrons."}, "notes": ["A Bader charge is not an oxidation state: in a salt it's usually smaller, and in an alloy it also counts how the atoms share the space.", "Our own script averages the atoms' charges, and gives any maximum of the density on a bond between two like atoms of a non-metal or metalloid to those atoms.", "The values leave out spin–orbit coupling.", "The remaining notes are on the crystal's structure and ground state.", "The ground state's moments on uranium are the spins alone, without the orbital moments that spin–orbit coupling brings. The real moments on uranium, and their order, may be quite different, or they may vanish.", "r²SCAN puts the filled 5f levels of uranium too high and the empty ones too low, so the real gap may be much wider than r²SCAN's, as it was by 1.5 to 2 eV in our tests of three dioxides.", "With spin–orbit coupling a gap in r²SCAN+rVV10 is usually too narrow, so it needn't be nearer the real one than the gap without.", "r²SCAN+rVV10 can choose the wrong magnetic order, or give one to a crystal that really has none."], "caution": "The crystal's structure or ground state is in some doubt; see the notes after the results.", "values": {"mean_charges_e": {"Rb": 0.88, "Hg": 0.02, "U": 2.37, "Cl": -0.69}, "mean_basin_volumes_Å3": {"Rb": 29.4, "Hg": 45.3, "U": 18.7, "Cl": 33.6}}, "structure": {"cell": {"a": 8.632, "b": 7.17, "c": 11.346, "beta": 105.33}, "sites": [["Rb", "2e", 0.179, 0.25, 0.0743], ["Rb", "2e", 0.2604, 0.25, 0.5654], ["Hg", "2e", 0.5985, 0.25, 0.146], ["U", "2e", 0.8253, 0.25, 0.706], ["Cl", "2e", 0.7992, 0.25, 0.932], ["Cl", "2e", 0.8488, 0.25, 0.4803], ["Cl", "4f", 0.0549, 0.003, 0.7755], ["Cl", "4f", 0.3942, 0.0105, 0.3434]], "relaxed_in": "r²SCAN+rVV10", "starting_structure": "a calculated one from the Alexandria database"}, "ground_state": {"method": "r²SCAN+rVV10", "program": "our DFT code", "energy_above_hull_meV_per_atom": 78, "magnetic_order": "ferromagnetic", "kind_of_order_is_decided_in_this_method": false}, "notes_on_the_results": {"notes": ["The basins leave out 4% of the cell, where the density is under 0.001 electrons per bohr³.", "The remaining notes are on the crystal's structure and ground state.", "The crystal's relaxation began in space group Pmmn with 20 atoms in the primitive cell, and didn't keep that symmetry.", "A partly filled 5f shell has several states in r²SCAN, and a calculation can end in one that is up to 0.1 eV per atom above the lowest, with another gap and another ranking of the magnetic orders. An order of the 5f electrons can distort a crystal far more here than it really does: in our tests it strained a cubic one by 3.5%. In our tests against measurement, r²SCAN bound uranium's fluorides and chlorides too strongly, by 0.06 to 0.24 eV per atom, and most at its highest valences.", "The magnetic order is undecided, since the lowest states are too close to rank with confidence."]}, "run_times": {"this_property": ["Our DFT code, r²SCAN+rVV10 single point with Bader charges (40 atoms, 24 k-points, spin-polarised): 3.6 min on 16 vCPUs (Intel Xeon)."]}}